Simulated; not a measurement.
{"formula": "K3Mn2Br5Cl2", "space_group": "I4/mmm", "property": "relaxed structure and formation energy", "method": {"name": "r²SCAN+U+rVV10 (U = 1.7 eV on Mn)", "program": "dft", "known_error": "On oxides and halides with a U in our tests, it missed measured formation enthalpies by 0.03 eV per atom and volumes by 2% on average. Its competing phases and elements may have used any of our builds. Put on one zero, their energies agreed within 0.13 meV per atom in nine of ten, but about one magnetic run in fifty ended in another state."}, "notes": ["A learned potential took the relaxation's first steps, and DFT finished it. No distortion of lower symmetry was looked for, except any that an order of spins or orbitals brings, so the crystal may be unstable against one.", "The hull is built from a list of measured and predicted phases of these elements, in the same method. Most of those were relaxed by a learned potential and then loosely by DFT, which in a few left the potential's cell as it was.", "The energies of the metals with a U, and of O₂, F₂ and Cl₂, each have a shift that is fitted to measured formation enthalpies.", "A label such as K1 counts that element's sites, in the structure's order.", "The formation energy is relative to bcc K, Mn's fitted energy, solid Br₂ and Cl₂'s fitted energy.", "Our list of phases has no other structure of this formula, so none was compared.", "Its gap is called direct or indirect in the zone of the magnetic cell, which is twice as large as the crystal's primitive cell and folds its bands.", "In our tests on five chlorides and bromides, the gap in r²SCAN with a U was up to 1.5 eV too narrow.", "r²SCAN+U+rVV10 can choose the wrong magnetic order, or give one to a crystal that really has none."], "caution": "Some of these results are doubtful; see the notes after them.", "values": {"formation_energy_eV_per_atom": -1.678, "energy_above_hull_meV_per_atom": 58, "band_gap_eV": 4.04, "gap_is_direct": false, "least_direct_gap_eV": 4.22, "density_g_per_cm3": 3.2, "volume_Å3_per_atom": 30.17, "magnetic_order": "antiferromagnetic", "kind_of_order_is_decided_in_this_method": true, "net_moment_μB_per_formula_unit": 0.0, "dimensions_of_bonding": 3, "is_polar": false, "nearest_neighbours_Å": {"Mn–Cl": 2.44, "Mn–Br": 2.66, "K–Cl": 3.03, "K–Br": 3.4}, "neighbours": {"K1": "12 Br (8 at 3.69 and 4 at 3.75 Å) [KBr₁₂ cuboctahedron]", "K2": "5 Cl (1 at 3.03 and 4 at 3.78 Å) and 4 Br at 3.40 Å", "Mn": "1 Cl at 2.44 Å and 5 Br (4 at 2.66 and 1 at 2.72 Å) [MnClBr₅ octahedron, angles 87 to 93°]", "Br1": "2 Mn at 2.72 Å (180° apart) and 4 K at 3.75 Å", "Br2": "2 Mn at 2.66 Å (173° apart) and 4 K (2 at 3.40 and 2 at 3.69 Å)", "Cl": "1 Mn at 2.44 Å and 5 K (1 at 3.03 and 4 at 3.78 Å)"}, "lowest_mixture_of_other_formulas": [{"formula": "KMnBr3", "space_group": "Pnma", "share_of_atoms": 0.417, "formation_energy_eV_per_atom": -1.572, "structure_is_from": "the Materials Project"}, {"formula": "K4MnBr6", "space_group": "R-3c", "share_of_atoms": 0.306, "formation_energy_eV_per_atom": -1.795, "structure_is_from": "the Materials Project"}, {"formula": "KMnCl3", "space_group": "Pnma", "share_of_atoms": 0.278, "formation_energy_eV_per_atom": -1.919, "structure_is_from": "the Materials Project"}], "energy_above_that_mixture_meV_per_atom": 58}, "structure": {"cell": {"a": 5.301, "c": 25.763}, "sites": [["K", "2a", 0, 0, 0], ["K", "4e", 0, 0, 0.1823], ["Mn", "4e", 0, 0, 0.3946], ["Br", "2b", 0, 0, 0.5], ["Br", "8g", 0, 0.5, 0.0994], ["Cl", "4e", 0, 0, 0.2999]], "relaxed_in": "r²SCAN+U+rVV10 (U = 1.7 eV on Mn)", "before_relaxation": {"source": "a calculated one from the Alexandria database", "space_group": "I4/mmm", "cell": {"a": 5.39, "c": 26.051}, "sites": [["K", "2a", 0, 0, 0], ["K", "4e", 0, 0, 0.1825], ["Mn", "4e", 0, 0, 0.3943], ["Br", "2b", 0, 0, 0.5], ["Br", "8g", 0, 0.5, 0.0999], ["Cl", "4e", 0, 0, 0.3012]]}}, "notes_on_the_results": {"notes": ["Through its 5 Br and 1 Cl, Mn shares corners with 5 Mn (Mn–Br–Mn 173 to 180°). That count leaves out K.", "In rougher runs, whose k-points may differ, another magnetic order lies only 1.7 meV per Mn above the one that is given, and has a gap in r²SCAN+U+rVV10 that is about 0.4 eV narrower.", "Occupations of the d shells' natural orbitals, out of 1 for each spin, with U = 1.7 eV on Mn: Mn, majority 1.00 × 3, 0.99 × 2 and minority 0.11, 0.10, 0.03 × 3."]}, "run_times": {"relaxation_and_ground_state": ["The learned potential PET-OMat, first guess at the structure, which DFT may not use (12 atoms): 10 s on 4 vCPUs (AMD EPYC).", "r²SCAN+U+rVV10 single point, 7 runs (spin-polarised): from 8 s (12 atoms, 25 k-points) to 28 s (24 atoms, 16 k-points, light settings) on 4 vCPUs (Intel Xeon), summing to 2.0 min.", "r²SCAN+U+rVV10 single point, 4 runs (24 atoms, spin-polarised, light settings): from 7 s (16 k-points) to 14 s (32 k-points) on 16 vCPUs, summing to 40 s.", "r²SCAN+U+rVV10 relaxation, 3 runs (spin-polarised): from 10 s (12 atoms, 100 k-points, 2 steps) to 55 s (24 atoms, 75 k-points, 4 steps) on 16 vCPUs (Intel Xeon), summing to 79 s.", "r²SCAN+U+rVV10 single point with band energies, 2 runs (24 atoms, 75 k-points, spin-polarised): 43 s (bands at 18 k-points) and 49 s (bands at 34 k-points) on 16 vCPUs (Intel Xeon).", "Together these used 65 vCPU-minutes."]}}